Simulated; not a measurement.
{"formula": "NaVTcS3", "space_group": "P-1", "property": "relaxed structure and formation energy", "method": {"name": "r²SCAN", "program": "dft", "known_error": "On compounds other than oxides and halides in our tests, it missed measured formation enthalpies by 0.06 eV per atom and volumes by 1.6% on average. Its competing phases and elements may have used any of our builds. Put on one zero, their energies agreed within 0.13 meV per atom in nine of ten, but about one magnetic run in fifty ended in another state."}, "notes": ["A learned potential took the relaxation's first steps, and DFT finished it. No distortion of lower symmetry was looked for, except any that an order of spins or orbitals brings, so the crystal may be unstable against one.", "The hull is built from a list of measured and predicted phases of these elements, in the same method. Most of those were relaxed by a learned potential and then loosely by DFT, which in a few left the potential's cell as it was.", "In our tests the cohesive energies of 22 transition metals missed by 0.4 eV per atom on average, and a compound carries its elements' errors in proportion.", "The density takes Tc's mass number as 98.", "A label such as S1 counts that element's sites, in the structure's order.", "The formation energy is relative to bcc Na, bcc V, hcp Tc and orthorhombic S₈.", "Our list of phases has no other structure of this formula, so none was compared.", "Technetium has no stable isotope, so this crystal is radioactive.", "Its gap is called direct or indirect in the zone of the magnetic cell, which is twice as large as the crystal's primitive cell and folds its bands.", "r²SCAN can choose the wrong magnetic order, or give one to a crystal that really has none."], "caution": "Some of these results are doubtful; see the notes after them.", "structure": {"cell": {"a": 3.383, "b": 7.571, "c": 9.319, "alpha": 67.66, "beta": 88.92, "gamma": 89.79}, "sites": [["Na", "2i", 0.2344, 0.0073, 0.2199], ["V", "2i", 0.2399, 0.5705, 0.0945], ["Tc", "2i", 0.2857, 0.498, 0.6324], ["S", "2i", 0.2169, 0.2906, 0.5061], ["S", "2i", 0.2613, 0.2259, 0.8729], ["S", "2i", 0.2705, 0.6749, 0.8188]], "relaxed_in": "r²SCAN", "before_relaxation": {"source": "a calculated one from the Alexandria database", "space_group": "P2_1/m", "cell": {"a": 7.734, "b": 3.227, "c": 9.353, "beta": 112.72}, "sites": [["Na", "2e", 0.0054, 0.25, 0.2201], ["V", "2e", 0.4454, 0.25, 0.0883], ["Tc", "2e", 0.5044, 0.25, 0.6354], ["S", "2e", 0.3126, 0.25, 0.8168], ["S", "2e", 0.711, 0.25, 0.5105], ["S", "2e", 0.7622, 0.25, 0.882]]}}, "values": {"formation_energy_eV_per_atom": -1.015, "energy_above_hull_meV_per_atom": 74, "cohesive_energy_eV_per_atom": 4.49, "band_gap_eV": 0.2, "gap_is_direct": false, "least_direct_gap_eV": 0.27, "density_g_per_cm3": 4.03, "volume_Å3_per_atom": 18.4, "magnetic_order": "antiferromagnetic", "kind_of_order_is_decided_in_this_method": true, "net_moment_μB_per_formula_unit": 0.0, "dimensions_of_bonding": 3, "is_polar": false, "nearest_neighbours_Å": {"Tc–S": 2.31, "V–S": 2.38, "Na–S": 2.8}, "neighbours": {"Na": "7 S at 2.80 to 3.29 Å", "V": "5 S (2 at 2.38, 2 at 2.39 and 1 at 2.43 Å), 2 V at 2.90 and 2.94 Å and 2 Tc at 2.91 and 2.96 Å [VS₅ square pyramid]", "Tc": "5 S at 2.31 to 2.56 Å, 2 Tc at 2.83 and 3.15 Å and 2 V at 2.91 and 2.96 Å", "S1": "3 Tc (1 at 2.31, 1 at 2.33 and 1 at 2.37 Å) and 2 Na at 3.07 and 3.29 Å", "S2": "2 V at 2.38 and 2.39 Å, 1 Tc at 2.40 Å and 3 Na (1 at 2.80, 1 at 2.81 and 1 at 3.02 Å)", "S3": "3 V (1 at 2.38, 1 at 2.39 and 1 at 2.43 Å), 1 Tc at 2.56 Å and 2 Na at 2.84 and 2.86 Å"}, "shortest_distances_of_other_pairs_Å": {"Na–Na": 3.38, "Na–V": 3.79, "Na–Tc": 3.9}, "lowest_mixture_of_other_formulas": [{"formula": "Na2Tc3S6", "space_group": "C2/c", "share_of_atoms": 0.417, "formation_energy_eV_per_atom": -0.934, "structure_is_by_analogy": true}, {"formula": "NaVS2", "space_group": "R-3m", "share_of_atoms": 0.364, "formation_energy_eV_per_atom": -1.327, "structure_is_from": "the Materials Project"}, {"formula": "V5S6", "space_group": "P-31c", "share_of_atoms": 0.167, "formation_energy_eV_per_atom": -1.308, "structure_is_by_analogy": true}, {"formula": "Tc", "share_of_atoms": 0.053}], "energy_above_that_mixture_meV_per_atom": 74}, "notes_on_the_results": {"notes": ["The crystal's relaxation began in space group P2_1/m with 12 atoms in the primitive cell, and didn't keep that symmetry.", "Through its 7 S, Na shares faces with 2 Na, edges with 2 Na, 4 V and 3 Tc, and corners with 4 V and 5 Tc. Through its 5 S, V shares edges with 4 Na, 4 V and 2 Tc, and corners with 4 Na and 1 Tc. Through its 5 S, Tc shares edges with 3 Na, 2 V and 2 Tc, and corners with 5 Na, 1 V and 2 Tc (Tc–S–Tc 92°).", "A non-collinear magnetic order, of which none was calculated, is likely to be lower.", "Calculated moments can open a gap as narrow as this crystal's in one that is really a metal, as r²SCAN's do in TaSe₂, though a real gap may also be wider."]}, "run_times": {"relaxation_and_ground_state": ["The learned potential PET-OMat, first guess at the structure, which DFT may not use (12 atoms): 8 s on 4 vCPUs (Intel Xeon).", "r²SCAN single point (12 atoms, 48 k-points, spin-polarised): 21 s on 4 vCPUs (Intel Xeon).", "r²SCAN single point, 28 runs: from 4 s (12 atoms, 240 k-points, light settings) to 2.9 min (24 atoms, 216 k-points, spin-polarised) on 16 vCPUs, summing to 14 min.", "r²SCAN relaxation, 5 runs: from 19 s (12 atoms, 192 k-points, 7 steps) to 69 s (24 atoms, 100 k-points, spin-polarised, 8 steps) on 16 vCPUs, summing to 3.3 min.", "r²SCAN single point with band energies, 3 runs (24 atoms, 216 k-points, spin-polarised): from 82 s (bands at 15 k-points) to 3.2 min (bands at 190 k-points) on 16 vCPUs (Intel Xeon), summing to 6.6 min.", "Together these used 6.5 vCPU-hours."]}}